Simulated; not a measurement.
{"formula": "Ag3Al4", "space_group": "R-3m", "property": "relaxed structure and formation energy", "method": {"name": "r²SCAN", "program": "dft", "known_error": "On alloys and other crystals with few anions or none in our tests, it missed measured formation enthalpies by 0.05 eV per atom and volumes by 1.5% on average. Its competing phases and elements may have used one too. Put on one zero, their energies agreed within 0.13 meV per atom in nine of ten, but about one magnetic run in fifty ended in another state."}, "notes": ["A learned potential took the relaxation's first steps, and DFT finished it. No distortion of lower symmetry was looked for, except any that an order of spins or orbitals brings, so the crystal may be unstable against one.", "The hull is built from a list of measured and predicted phases of these elements, in the same method. Most of those were relaxed by a learned potential and then loosely by DFT, which in a few left the potential's cell as it was.", "In our tests the cohesive energies of 22 transition metals missed by 0.4 eV per atom on average, and a compound carries its elements' errors in proportion.", "The states at the Fermi level are averaged over about 0.1 eV.", "A label such as Ag1 counts that element's sites, in the structure's order.", "The formation energy is relative to fcc Ag and fcc Al.", "Our list of phases has no other structure of this formula, so none was compared."], "structure": {"cell": {"a": 2.934, "c": 46.369}, "sites": [["Ag", "3a", 0, 0, 0], ["Ag", "6c", 0, 0, 0.1411], ["Al", "6c", 0, 0, 0.2862], ["Al", "6c", 0, 0, 0.4282]], "relaxed_in": "r²SCAN", "before_relaxation": {"source": "a calculated one from the Alexandria database", "space_group": "R-3m", "cell": {"a": 2.963, "c": 46.964}, "sites": [["Ag", "3a", 0, 0, 0], ["Ag", "6c", 0, 0, 0.141], ["Al", "6c", 0, 0, 0.2861], ["Al", "6c", 0, 0, 0.4282]]}}, "values": {"formation_energy_eV_per_atom": -0.022, "energy_above_hull_meV_per_atom": 14, "cohesive_energy_eV_per_atom": 3.3, "band_gap_eV": 0.0, "states_at_fermi_level_per_eV_per_atom": 0.29, "unenhanced_sommerfeld_coefficient_mJ_per_K2_per_mol_of_atoms": 0.69, "density_g_per_cm3": 6.22, "volume_Å3_per_atom": 16.46, "magnetic_order": "none", "dimensions_of_bonding": 3, "is_polar": false, "nearest_neighbours_Å": {"Ag–Al": 2.73}, "neighbours": {"Ag1": "6 Al at 2.77 Å and 6 Ag at 2.93 Å [cuboctahedron]", "Ag2": "3 Al at 2.73 Å and 9 Ag (3 at 2.91 and 6 at 2.93 Å) [cuboctahedron]", "Al1": "3 Ag at 2.77 Å and 9 Al (3 at 2.78 and 6 at 2.93 Å) [cuboctahedron]", "Al2": "3 Ag at 2.73 Å and 9 Al (3 at 2.78 and 6 at 2.93 Å) [cuboctahedron]"}, "lowest_mixture_of_other_formulas": [{"formula": "AgAl", "space_group": "Pmmn", "share_of_atoms": 0.857, "formation_energy_eV_per_atom": -0.043, "structure_is_from": "Alexandria"}, {"formula": "Al", "share_of_atoms": 0.143}], "energy_above_that_mixture_meV_per_atom": 14}, "notes_on_the_results": {"notes": ["The relaxed crystal is itself among the listed phases, one from Alexandria.", "No lower state came from starting with parallel spins."]}, "run_times": {"relaxation_and_ground_state": ["The learned potential PET-MAD, first guess at the structure, which DFT may not use (7 atoms): 9 s on 4 vCPUs (AMD EPYC).", "r²SCAN single point, 5 runs (7 atoms): from 7 s (361 k-points, light settings) to 12 s (968 k-points) on 4 vCPUs (AMD EPYC), summing to 47 s.", "r²SCAN relaxation (7 atoms, 338 k-points, 6 steps): 13 s on 4 vCPUs (AMD EPYC).", "r²SCAN relaxation (7 atoms, 968 k-points, 4 steps): 8 s on 16 vCPUs (AMD EPYC).", "r²SCAN single point with band energies (7 atoms, 392 k-points, bands at 196 k-points): 17 s on 4 vCPUs (AMD EPYC).", "Together these used 7.9 vCPU-minutes."]}}